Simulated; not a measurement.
{"formula": "LuAlO3", "space_group": "Imma", "property": "electronic permittivity and Born charges", "method": {"name": "HSE06 perturbation theory, with the ions held, on the structure from r²SCAN", "program": "dft", "known_error": "In our tests of HSE06 on 19 crystals without moments, the electronic permittivity was typically 2% from the measured one, and at worst 35% too low."}, "notes": ["The indices and the reflectance, at normal incidence, hold well below the gap and above the vibrations, and the polarisability is by Clausius and Mossotti's relation. A single permittivity is a mean over directions, and the single index and the reflectance follow from the mean electronic permittivity. The principal indices are listed lowest first, and the birefringence is their spread.", "Tensors have x along a and y in the plane of a and b, and a Born tensor is that of the atom at its site's listed position, with a row for each direction of the field. An element's sites are numbered in the structure's order.", "The structure's stability wasn't tested in HSE06.", "The remaining notes are on the crystal's structure and ground state.", "The gap in r²SCAN is typically 20 to 30% too narrow, by our tests."], "caution": "The crystal's structure or ground state is in some doubt; see the notes after the results.", "values": {"electronic_permittivity": 3.75, "refractive_index": 1.94, "principal_refractive_indices": [1.905, 1.946, 1.957], "birefringence": 0.052, "reflectance_below_the_gap": 0.102, "electronic_polarisability_Å3_per_formula_unit": 5.66, "electronic_permittivity_tensor": [[3.79, 0, 0], [0, 3.63, 0], [0, 0, 3.83]], "born_charges_e": [{"site": "Lu", "mean": 3.82, "tensor": [[3.94, 0, 0], [0, 3.46, 0], [0, 0, 4.06]]}, {"site": "Al", "mean": 2.96, "tensor": [[2.84, 0, 0], [0, 3.08, 0.23], [0, -0.01, 2.97]]}, {"site": "O1", "mean": -2.27, "tensor": [[-2.06, 0, 0], [0, -2.31, 0], [0, 0, -2.43]]}, {"site": "O2", "mean": -2.26, "tensor": [[-2.36, 0, -0.01], [0, -2.12, 0], [0, 0, -2.29]]}]}, "measured": ["Measured on LuAlO3 (Pnma): refractive index 1.94 (298 K, Ce-activated)."], "structure": {"cell": {"a": 5.167, "b": 7.413, "c": 5.179}, "sites": [["Lu", "4e", 0, 0.25, 0.48], ["Al", "4a", 0, 0, 0], ["O", "4e", 0, 0.25, 0.8997], ["O", "8g", 0.25, 0.0557, 0.25]], "relaxed_in": "r²SCAN", "starting_structure": "a guess, made by putting other elements into another crystal's structure, and relaxing or resizing it with learned potentials"}, "ground_state": {"method": "r²SCAN", "program": "dft", "energy_above_hull_meV_per_atom": 57, "magnetic_order": "none"}, "notes_on_the_results": {"notes": ["The remaining notes are on the crystal's structure and ground state.", "Another structure of this formula, one from the Materials Project in space group Pnma, lies 50 meV per atom below the crystal."]}, "run_times": {"this_property": ["HSE06 single point (10 atoms, 3×3×3 k-mesh): 5 s on 16 vCPUs (Intel Xeon).", "HSE06 DFPT permittivity and Born charges with their ground state (10 atoms, 3×3×3 k-mesh, further k-points of its own for the field's response): 23 s on 16 vCPUs (Intel Xeon).", "Together these used 7.5 vCPU-minutes."]}}